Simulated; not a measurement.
{"material": "amorphous SiO₂/largely crystalline HfO₂ with an oxide layer of 75% Ca and 25% La", "family": "dipole layers between amorphous silica and largely crystalline hafnia", "design": {"dopant": "La", "codopant": "Ca", "share": 75}, "added_cations_1e14_per_cm2": {"Ca": 5.44, "La": 1.81}, "method": "Learned potentials made this structure. NEP89 quenched the two films, and PET-MAD relaxed them, and then, with every mass set to 25 u, melted the middle of the stack at 5000 K, held it at 3200 K for 4.5 ps, cooled it to 1400 K in 9 ps and then to 100 K, and relaxed it. r²SCAN at 500 eV (PAW, Γ point, dipole correction) then relaxed it for up to 12 steps, towards 0.12 eV/Å. Atoms tagged 0 stayed where the potentials put them, and those tagged 2 moved as one body. The undoped stacks' and crystalline oxides' values were calculated beforehand in the DFT code, with the same PAW files. A threshold shift is the vacuum step of a blank, which is the same stack with a layer of HfO₂, less this stack's.", "check_against_measurements": "This method missed its check: for six elements, differences between mean shifts were 0.32 V off, where 0.25 was allowed and predicting no change gives 0.44. That supports a large change's direction, and not its size. The other quantities are unchecked. No measured shift was compared for Ca.", "limits": "There is no silicon channel, gate metal or fixed charge, and the layer was put at the interface by hand. The potentials have no explicit long-range electrostatics. PET-MAD's energies favour large dipoles more than r²SCAN's do, so it probably exaggerates differences between layers. The slab's free faces can set its gap. The melt's height is fixed by an assumed volume for each oxide, which the added thickness mostly repeats.", "note": "This is one small glass. Its step scatters from glass to glass by 0.6 to 1.2 V, depending on the layer, so only the mean of many is a prediction. A state's shares are as the DFT code divides it among the atoms, and another division would give other shares.", "zero_of_the_shifts": "The blank only adds HfO₂ to HfO₂, which should shift nothing, yet its vacuum step lies 0.26 ± 0.05 V from that of the stack with no layer, for an unknown cause. So the zero of these shifts is unsure by about that much, and those from the blank were mostly more negative than the measured ones.", "threshold_shift_of_all_cells_V": {"mean": -0.811, "standard_error": 0.077, "cells": 128, "mean_from_the_stack_with_no_layer": -0.547}, "r2SCAN": {"vacuum_step_hafnia_less_silica_eV": -0.578, "slab_gap_eV": 4.404, "highest_filled_state_shares": {"Si": 0.0, "O": 0.96, "Hf": 0.04, "Ca": 0.0, "La": 0.0}, "lowest_empty_state_shares": {"Si": 0.0, "O": 0.4, "Hf": 0.59, "Ca": 0.0, "La": 0.0}, "threshold_shift_V": -0.814, "largest_force_left_eV_per_angstrom": 0.221, "dopants": {"Ca": {"effective_coordination_number": 4.68, "oxygen_bond_angstrom": 2.362, "share_of_its_oxygens_on_Si": 0.81, "share_of_its_oxygens_on_Hf": 0.42}, "La": {"effective_coordination_number": 4.9, "oxygen_bond_angstrom": 2.387, "share_of_its_oxygens_on_Si": 0.1, "share_of_its_oxygens_on_Hf": 0.9}}, "Si_O_Si_bridges": 40, "oxygens_on_one_Si": 16, "O_O_bonds": 0}, "structure_from_the_learned_potentials": {"cell_angstrom": [10.5, 10.5, 29.0], "elements": "Si O O O O O O O O O Si Si O Si O O O O O Si O O Si Si Si O O Si O O O O O Si Si Si Si O O O Si O Si O O Si O Si O O O O O O O Si Si O O Si O Si Si O O Si O O O O O Si Hf Hf O Hf Hf O O O Hf O Hf O O O O O O O O O O O Hf Hf O O O O O O O O O O O Hf O O O Hf O Hf Hf O Hf O O Hf O Hf Hf O O Hf O O Hf O O Hf Hf O Hf O O O Hf O Hf O O Hf Ca O O O O O O La Ca O O Ca La O Ca Ca Ca", "tags": "01001000000011111010000110011010001111010101011010101011001001100001111011121212221222222221112211222112122112121211121212221112211121211112122111111111111111111", "positions_angstrom": [[1.001, 0.464, 6.337], [0.012, 7.264, 12.196], [0.733, 9.462, 5.71], [10.414, 1.648, 5.995], [0.509, 9.136, 10.287], [9.079, 9.995, 8.674], [3.467, 5.588, 7.549], [7.79, 6.24, 5.349], [2.524, 7.428, 5.724], [0.857, 7.606, 7.662], [3.625, 1.691, 6.8], [9.263, 5.832, 5.931], [10.209, 9.619, 13.024], [5.927, 6.576, 14.922], [6.442, 1.401, 12.454], [6.56, 3.957, 11.809], [7.122, 6.572, 11.548], [1.061, 4.887, 7.898], [2.58, 9.73, 15.204], [0.24, 6.236, 8.291], [2.949, 3.075, 7.287], [9.174, 3.035, 8.028], [0.988, 7.881, 6.059], [7.638, 5.089, 11.267], [2.759, 4.759, 11.25], [4.939, 6.402, 5.4], [7.831, 2.153, 5.971], [0.615, 8.815, 11.96], [0.027, 6.273, 9.869], [4.55, 7.909, 7.481], [5.17, 2.041, 10.223], [6.599, 3.22, 8.028], [0.977, 0.293, 7.942], [2.572, 4.368, 8.161], [6.446, 2.409, 11.203], [0.086, 10.48, 9.334], [10.489, 5.833, 11.442], [7.458, 8.962, 10.53], [10.41, 6.859, 5.339], [5.67, 8.58, 12.333], [3.802, 6.824, 6.516], [7.77, 2.33, 10.248], [9.294, 2.764, 6.405], [7.855, 4.847, 9.676], [5.089, 1.95, 6.133], [6.302, 7.886, 11.085], [2.739, 3.962, 9.723], [7.906, 3.385, 9.005], [2.194, 8.862, 12.221], [3.947, 0.714, 8.034], [7.341, 7.194, 14.343], [9.305, 6.053, 7.556], [0.471, 1.197, 10.274], [6.349, 5.993, 7.511], [1.167, 4.793, 11.734], [6.26, 1.015, 14.052], [7.565, 9.588, 9.004], [6.233, 4.165, 5.574], [3.261, 6.23, 11.026], [6.339, 5.727, 5.904], [6.504, 0.295, 8.779], [4.977, 0.624, 9.324], [4.9, 7.494, 17.65], [2.498, 0.951, 5.889], [7.126, 8.416, 7.985], [6.422, 2.822, 6.441], [9.533, 4.225, 5.679], [9.116, 5.068, 11.924], [5.451, 7.414, 9.773], [3.406, 3.602, 12.178], [4.144, 10.201, 10.31], [5.906, 7.376, 8.216], [3.621, 0.726, 16.034], [9.039, 9.78, 19.117], [2.127, 0.441, 17.565], [8.818, 7.054, 23.232], [8.789, 5.884, 15.188], [1.815, 8.308, 21.648], [5.616, 8.66, 18.487], [1.818, 0.333, 21.843], [3.567, 9.72, 22.132], [5.317, 8.308, 21.65], [8.621, 2.769, 19.555], [0.07, 5.904, 23.656], [3.567, 3.097, 23.603], [8.818, 5.581, 21.846], [0.068, 8.344, 23.605], [5.316, 3.057, 21.647], [7.063, 3.096, 23.602], [7.067, 8.346, 23.608], [3.569, 0.657, 23.656], [1.018, 5.205, 17.413], [8.491, 10.317, 17.311], [3.034, 2.508, 15.401], [3.568, 4.469, 22.132], [0.068, 9.718, 22.134], [3.449, 9.685, 19.966], [5.768, 6.218, 18.192], [0.068, 3.095, 23.601], [7.066, 0.656, 23.661], [1.818, 3.058, 21.647], [7.212, 9.733, 20.036], [8.656, 5.645, 17.164], [3.568, 5.906, 23.659], [3.537, 4.468, 19.998], [8.817, 8.308, 21.65], [5.319, 0.332, 21.842], [10.264, 6.843, 17.738], [5.13, 0.526, 17.329], [5.316, 5.583, 21.843], [1.62, 2.866, 18.442], [7.067, 9.719, 22.136], [3.842, 1.595, 19.607], [1.819, 7.053, 23.23], [5.069, 3.146, 19.525], [3.348, 7.466, 18.056], [5.351, 0.038, 19.209], [8.816, 0.332, 21.847], [6.618, 5.205, 15.58], [5.318, 1.804, 23.23], [8.853, 7.815, 18.822], [8.817, 1.804, 23.232], [5.317, 7.054, 23.232], [7.066, 5.907, 23.656], [7.506, 0.083, 14.543], [1.99, 8.362, 19.292], [5.266, 3.515, 17.621], [0.068, 0.656, 23.657], [1.819, 1.805, 23.23], [0.472, 9.739, 19.981], [10.281, 4.174, 19.989], [1.591, 4.685, 19.272], [7.066, 4.469, 22.132], [0.977, 6.672, 19.485], [0.068, 4.469, 22.131], [9.919, 1.332, 19.264], [7.058, 4.372, 19.76], [9.949, 1.424, 15.607], [6.849, 4.641, 17.551], [1.82, 5.583, 21.84], [1.789, 1.125, 19.33], [3.564, 8.347, 23.602], [8.817, 3.058, 21.648], [8.108, 1.377, 16.17], [2.548, 1.722, 10.91], [8.202, 2.974, 17.52], [5.241, 7.594, 16.036], [9.916, 4.422, 14.769], [6.506, 2.32, 14.992], [4.814, 0.356, 14.301], [0.745, 8.607, 17.684], [0.89, 3.25, 16.061], [6.912, 7.326, 19.878], [4.736, 6.141, 13.976], [6.689, 1.744, 19.552], [8.025, 8.975, 13.089], [0.4, 9.653, 15.546], [10.015, 7.35, 15.694], [3.878, 8.589, 13.691], [4.587, 3.837, 14.131], [3.055, 8.242, 10.181]]}, "structure_after_r2SCAN": {"cell_angstrom": [10.5, 10.5, 29.0], "elements": "Si O O O O O O O O O Si Si O Si O O O O O Si O O Si Si Si O O Si O O O O O Si Si Si Si O O O Si O Si O O Si O Si O O O O O O O Si Si O O Si O Si Si O O Si O O O O O Si Hf Hf O Hf Hf O O O Hf O Hf O O O O O O O O O O O Hf Hf O O O O O O O O O O O Hf O O O Hf O Hf Hf O Hf O O Hf O Hf Hf O O Hf O O Hf O O Hf Hf O Hf O O O Hf O Hf O O Hf Ca O O O O O O La Ca O O Ca La O Ca Ca Ca", "tags": "01001000000011111010000110011010001111010101011010101011001001100001111011121212221222222221112211222112122112121211121212221112211121211112122111111111111111111", "positions_angstrom": [[1.001, 0.464, 6.337], [0.052, 7.314, 12.2], [0.733, 9.462, 5.71], [10.414, 1.648, 5.995], [0.559, 9.122, 10.231], [9.079, 9.995, 8.674], [3.467, 5.588, 7.549], [7.79, 6.24, 5.349], [2.524, 7.428, 5.724], [0.857, 7.606, 7.662], [3.625, 1.691, 6.8], [9.263, 5.832, 5.931], [10.146, 9.8, 12.799], [6.28, 7.136, 14.554], [6.611, 1.361, 12.365], [6.574, 3.952, 11.793], [6.982, 6.534, 11.535], [1.061, 4.887, 7.898], [2.58, 10.457, 15.073], [0.24, 6.236, 8.291], [2.949, 3.075, 7.287], [9.174, 3.035, 8.028], [0.988, 7.881, 6.059], [7.618, 5.114, 11.244], [2.759, 4.79, 11.21], [4.939, 6.402, 5.4], [7.831, 2.153, 5.971], [0.609, 8.872, 11.906], [0.011, 6.3, 9.866], [4.55, 7.909, 7.481], [5.209, 2.093, 10.196], [6.599, 3.22, 8.028], [0.977, 0.293, 7.942], [2.572, 4.368, 8.161], [6.486, 2.43, 11.16], [0.097, 10.472, 9.32], [10.498, 5.871, 11.444], [7.469, 8.956, 10.525], [10.41, 6.859, 5.339], [5.56, 8.727, 12.223], [3.802, 6.824, 6.516], [7.819, 2.324, 10.232], [9.294, 2.764, 6.405], [7.832, 4.851, 9.659], [5.089, 1.95, 6.133], [6.278, 7.907, 11.104], [2.744, 3.948, 9.714], [7.906, 3.385, 9.005], [2.168, 8.98, 12.269], [3.947, 0.714, 8.034], [7.636, 7.782, 13.854], [9.305, 6.053, 7.556], [0.451, 1.188, 10.274], [6.349, 5.993, 7.511], [1.165, 4.801, 11.679], [6.383, 1.386, 14.028], [7.565, 9.588, 9.004], [6.233, 4.165, 5.574], [3.231, 6.26, 10.938], [6.339, 5.727, 5.904], [6.504, 0.295, 8.779], [4.973, 0.668, 9.326], [5.337, 8.311, 17.196], [2.498, 0.951, 5.889], [7.126, 8.416, 7.985], [6.422, 2.822, 6.441], [9.533, 4.225, 5.679], [9.095, 5.146, 11.884], [5.445, 7.474, 9.763], [3.458, 3.7, 12.164], [4.09, 10.338, 10.349], [5.906, 7.376, 8.216], [3.779, 1.302, 15.966], [9.574, 10.356, 18.77], [2.618, 0.89, 17.688], [9.305, 7.813, 22.905], [9.184, 6.637, 14.793], [2.301, 9.068, 21.32], [6.111, 9.431, 18.044], [2.305, 1.093, 21.515], [4.054, 10.48, 21.804], [5.804, 9.068, 21.322], [9.059, 3.485, 19.252], [0.557, 6.664, 23.328], [4.054, 3.857, 23.276], [9.304, 6.341, 21.519], [0.554, 9.103, 23.277], [5.802, 3.817, 21.319], [7.55, 3.856, 23.275], [7.554, 9.106, 23.28], [4.055, 1.417, 23.329], [1.44, 5.926, 17.067], [8.882, 11.064, 17.074], [3.187, 3.037, 15.315], [4.054, 5.228, 21.804], [0.554, 10.478, 21.807], [4.035, 10.321, 19.692], [6.08, 6.984, 17.806], [0.555, 3.855, 23.273], [7.553, 1.416, 23.334], [2.305, 3.818, 21.319], [7.69, 10.45, 19.701], [9.13, 6.325, 16.795], [4.055, 6.666, 23.331], [4.019, 5.23, 19.66], [9.303, 9.068, 21.322], [5.806, 1.092, 21.515], [10.654, 7.567, 17.422], [5.502, 1.319, 17.067], [5.803, 6.342, 21.516], [2.101, 3.6, 18.167], [7.554, 10.478, 21.809], [4.283, 2.319, 19.403], [2.306, 7.813, 22.902], [5.501, 3.852, 19.199], [3.746, 8.492, 17.426], [5.825, 0.744, 18.917], [9.303, 1.092, 21.52], [7.106, 5.897, 15.292], [5.805, 2.563, 22.903], [9.196, 8.402, 18.558], [9.304, 2.564, 22.904], [5.804, 7.813, 22.905], [7.552, 6.667, 23.329], [7.64, 0.531, 14.588], [2.45, 9.346, 18.78], [5.777, 4.238, 17.299], [0.555, 1.416, 23.33], [2.305, 2.565, 22.902], [0.928, 10.531, 19.733], [10.777, 4.991, 19.652], [2.071, 5.488, 18.926], [7.553, 5.229, 21.804], [1.586, 7.54, 18.997], [0.555, 5.229, 21.803], [10.403, 2.117, 18.964], [7.516, 5.172, 19.442], [9.999, 2.18, 15.208], [7.305, 5.448, 17.3], [2.307, 6.343, 21.512], [2.177, 1.98, 19.25], [4.05, 9.107, 23.274], [9.303, 3.818, 21.32], [8.252, 2.086, 16.004], [2.522, 1.759, 10.933], [8.638, 3.722, 17.22], [5.678, 8.315, 15.58], [10.337, 5.194, 14.406], [6.634, 2.842, 14.68], [4.929, 0.764, 14.268], [0.753, 9.533, 17.436], [1.034, 3.949, 15.842], [7.212, 8.068, 19.563], [4.977, 6.516, 13.88], [7.154, 2.502, 19.241], [7.913, 9.738, 12.752], [0.347, 10.376, 15.161], [10.4, 8.064, 15.404], [3.899, 9.041, 13.768], [4.767, 4.273, 14.014], [3.117, 8.318, 10.281]]}, "run_times": ["melt and quench of 2 cells with the learned potential PET-MAD, 64 runs (161 atoms): 1,942 to 5,912 s each on 4 vCPUs (AMD EPYC, Intel Xeon).", "r²SCAN relaxation, 128 runs (161 atoms): 113 to 760 s each on 16 vCPUs (AMD EPYC, Intel Xeon).", "HSE06 single point, 4 runs (161 atoms): 579 to 783 s each on 16 vCPUs (AMD EPYC, Intel Xeon)."]}